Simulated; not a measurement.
{"material": "amorphous Ge₁₃Se₅₂Te₃₅", "family": "infrared chalcogenide glasses", "design": {"base": "Se", "second": "Ge", "second_percent": 13, "third": "Te", "third_percent": 35, "fourth": null, "fourth_percent": 0}, "nominal_atomic_percent": {"Ge": 13.0, "Se": 52.0, "Te": 35.0}, "method": "One cell of this glass, which learned potentials quenched from the melt and DFT then relaxed. One cell's values scatter about the glass's. The melts were cooled under a load, which was chosen to bring six trial glasses near their measured densities. So fast a quench leaves more disorder than a real glass has, and the composition may really crystallise or unmix. VASP then calculated the cells in r²SCAN+rVV10 at one k-point, without spin. A cell counts as relaxed if no force is over 0.15 eV/Å. A learned potential proposes how the ions follow a strain or a field, and directions in which it slides are pinned. That can leave one cell's modulus a fifth too high. The moduli are Voigt's averages, an upper bound. Neighbours are counted within 0.4 Å of the sum of their covalent radii but not across four-membered rings, and their means are over the atoms. The mean bond length averages each kind of bond's median. The formation energy is from the elements' crystals and molecules, whose runs had their own cutoff and k-meshes, with no correction. The electrons' responses are plain r²SCAN's. The spectrum is of independent electrons on a finer mesh, with the empty bands raised by HSE06's shift. Tauc's line is fitted where α is 100,000 to 400,000 per cm. The index is at 1550 nm, from that spectrum alone. The index leaves out the defects' absorption, below the Tauc gap or under 0.25 eV in r²SCAN. A nearly gapless cell's index can be a fifth from the others'.", "check_against_measurements": {"summary": "Against measurements on chalcogenide films and glasses, this method's mean error, and its root-mean-square error in a change, were: density 3% low and 4% (32 cases, and 1 with no value); Young's modulus 14% low and 20% (32 cases); index 7% high and 11% (18 cases); dielectric constant κ 4% high and 24% (8 cases, and 2 with no value); Tauc gap 22% low and 29% (27 cases). Over amorphous materials of all sorts, they were 1% high and 2% for 50 bond lengths, and 1% high and 13% for 53 coordination numbers. Between like materials the Tauc gap did no better than predicting no change. There were too few cases to judge dielectric constant κ. No formation energy or thermal conductivity was compared.", "properties": {"density": {"bar": "met", "least_change_taken_as_resolved": "10%"}, "Young's modulus": {"bar": "missed, with an error in a change of 20%, against a bar of 13% and 44% for predicting no change", "least_change_taken_as_resolved": "22%"}, "refractive index": {"bar": "missed, with an error in a change of 11%, against a bar of 3.5% and 22% for predicting no change", "least_change_taken_as_resolved": "13%"}, "mean bond length": {"bar": "missed, with an error in a change of 2.7% among films, against a bar of 2% and 22% for predicting no change", "least_change_taken_as_resolved": "4%"}, "mean coordination number": {"bar": "missed, with an error in a change of 13% (15% among films), against a bar of 10% and 69% for predicting no change", "least_change_taken_as_resolved": "17%"}}, "failed": {"Tauc gap, between like materials": "an error in a change of 29%, against a bar of 9% and 24% for predicting no change"}}, "atoms_in_the_cell": {"Ge": 13, "Se": 52, "Te": 35}, "density_g_per_cm3": 4.869, "youngs_modulus_gpa": 16.396, "mean_coordination": 2.3, "mean_bond_length_angstrom": 2.51, "formation_energy_ev_per_atom": -0.02, "refractive_index": 3.298, "tauc_gap_ev": 1.096, "bulk_modulus_gpa": 14.166, "shear_modulus_gpa": 6.272, "hse06_gap_between_levels_at_gamma_ev": 0.261, "failures": ["It gave no response to a field. Its gap in r²SCAN is under 0.25 eV, which is too narrow for a finite field."], "structure_from_the_learned_potential": {"cubic_cell_side_angstrom": 14.764, "positions_angstrom": {"Ge": [[1.204, 0.015, 6.859], [6.028, 12.224, 1.28], [13.358, 5.923, 5.843], [0.421, 3.557, 6.293], [1.088, 12.832, 13.55], [0.223, 6.942, 9.086], [13.056, 13.819, 4.916], [6.719, 0.882, 1.043], [10.004, 8.165, 10.391], [1.776, 1.545, 13.499], [10.397, 11.54, 8.983], [1.376, 4.056, 0.478], [12.666, 14.498, 8.432]], "Se": [[14.064, 11.268, 13.675], [7.724, 4.858, 11.406], [4.041, 0.931, 13.146], [0.096, 4.636, 9.715], [14.606, 11.196, 2.286], [0.266, 12.833, 5.859], [4.807, 6.131, 12.53], [1.386, 3.835, 12.867], [11.02, 6.095, 10.182], [8.125, 11.834, 2.416], [6.782, 13.76, 14.367], [11.194, 10.05, 1.177], [1.733, 3.714, 8.311], [6.592, 2.77, 14.374], [0.058, 0.573, 8.867], [1.225, 1.763, 1.061], [7.688, 7.795, 10.814], [2.661, 11.611, 12.183], [1.118, 1.667, 5.09], [12.617, 12.077, 8.226], [0.306, 0.007, 12.422], [5.669, 3.88, 4.449], [4.598, 0.787, 2.076], [2.337, 7.506, 8.201], [14.285, 5.355, 1.198], [13.622, 0.408, 3.05], [12.86, 3.782, 6.734], [4.595, 11.181, 7.323], [6.919, 1.215, 6.514], [11.49, 12.103, 4.281], [4.423, 9.217, 10.516], [10.134, 9.31, 8.247], [11.409, 0.22, 10.433], [0.716, 5.437, 4.897], [13.712, 9.185, 3.054], [14.363, 8.332, 10.905], [6.606, 7.571, 2.859], [4.705, 13.37, 2.952], [5.651, 6.76, 7.223], [11.852, 0.535, 6.36], [3.423, 14.392, 7.405], [8.998, 13.144, 7.904], [2.331, 8.079, 2.831], [5.749, 4.923, 8.71], [4.984, 10.429, 0.255], [2.092, 13.242, 0.815], [13.283, 7.604, 7.508], [11.016, 9.414, 12.123], [11.678, 2.478, 11.219], [8.473, 1.201, 2.683], [11.835, 6.664, 4.17], [3.418, 4.561, 1.578]], "Te": [[2.369, 10.641, 1.492], [9.796, 11.631, 11.555], [1.37, 9.149, 6.408], [9.73, 4.946, 12.944], [13.06, 6.628, 12.32], [3.87, 4.948, 10.433], [5.282, 13.006, 10.495], [13.543, 11.869, 11.256], [12.579, 10.045, 5.241], [6.645, 10.08, 11.48], [7.874, 13.994, 10.035], [4.514, 1.839, 5.914], [6.81, 10.042, 7.838], [10.831, 1.505, 0.451], [4.402, 5.919, 5.139], [9.518, 11.661, 0.26], [3.313, 8.194, 12.578], [1.249, 11.308, 10.067], [7.785, 10.594, 5.31], [11.353, 4.363, 3.19], [9.358, 5.084, 7.064], [9.752, 2.734, 8.489], [7.705, 2.514, 10.363], [3.83, 7.025, 1.111], [10.155, 7.634, 0.78], [3.933, 0.654, 10.552], [14.73, 7.426, 14.571], [8.494, 4.173, 0.647], [12.24, 14.016, 1.224], [12.753, 2.597, 13.532], [8.505, 8.068, 4.475], [3.768, 9.769, 5.293], [7.903, 14.476, 4.689], [7.575, 8.368, 0.513], [8.836, 4.153, 4.545]]}}, "structure_relaxed_by_dft": {"cubic_cell_side_angstrom": 14.806, "positions_angstrom": {"Ge": [[1.083, 14.769, 7.044], [6.081, 12.304, 1.308], [13.354, 5.84, 5.843], [0.41, 3.477, 6.398], [1.051, 13.095, 13.508], [0.27, 6.957, 9.02], [13.06, 13.749, 4.974], [6.806, 0.917, 1.101], [9.905, 8.241, 10.461], [1.872, 1.734, 13.536], [10.266, 11.548, 9.022], [1.465, 4.247, 0.501], [12.414, 14.488, 8.379]], "Se": [[13.944, 11.666, 13.696], [7.737, 4.877, 11.587], [4.117, 1.227, 13.05], [0.168, 4.697, 9.806], [14.76, 11.372, 2.484], [0.157, 12.788, 6.085], [4.804, 6.157, 12.477], [1.373, 4.025, 12.937], [10.985, 6.187, 10.218], [8.148, 11.864, 2.482], [6.856, 13.825, 14.452], [11.214, 9.904, 1.2], [1.743, 3.668, 8.391], [6.877, 2.768, 14.404], [14.523, 0.664, 8.859], [1.315, 1.935, 1.071], [7.608, 7.885, 11.008], [2.456, 11.712, 12.117], [1.157, 1.577, 5.227], [12.499, 12.037, 8.252], [0.315, 0.286, 12.46], [5.455, 3.562, 4.369], [4.653, 0.83, 2.097], [2.38, 7.498, 8.093], [14.589, 5.757, 1.293], [13.86, 0.188, 3.095], [12.903, 3.748, 6.869], [4.505, 10.887, 7.385], [6.95, 1.137, 6.619], [11.488, 12.048, 4.304], [4.292, 9.305, 10.389], [10.078, 9.286, 8.302], [11.151, 0.297, 10.217], [0.688, 5.324, 4.928], [13.965, 9.289, 3.107], [14.393, 8.438, 10.783], [6.751, 7.384, 2.939], [4.749, 13.449, 2.966], [5.764, 6.668, 6.9], [11.725, 0.453, 6.249], [3.242, 14.213, 7.701], [8.648, 12.895, 7.907], [2.485, 8.239, 2.813], [5.998, 5.098, 8.662], [4.995, 10.515, 0.252], [2.224, 13.396, 0.677], [13.319, 7.575, 7.48], [10.952, 9.52, 12.143], [11.44, 3.005, 11.886], [8.517, 1.14, 2.778], [11.877, 6.51, 4.09], [3.547, 4.693, 1.531]], "Te": [[2.447, 10.835, 1.354], [9.61, 11.67, 11.574], [1.401, 9.132, 6.295], [10.041, 5.087, 12.742], [13.289, 6.713, 12.312], [4.029, 5.03, 10.303], [5.427, 13.215, 10.483], [13.392, 12.082, 11.239], [12.607, 9.997, 5.223], [6.545, 10.274, 11.297], [8.04, 14.2, 10.017], [4.522, 1.615, 5.959], [6.677, 9.752, 7.811], [10.993, 1.229, 0.599], [4.207, 5.576, 5.189], [9.53, 11.483, 0.309], [3.359, 8.272, 12.521], [1.077, 11.7, 9.998], [7.563, 10.484, 5.267], [11.345, 4.138, 3.328], [9.493, 5.137, 7.154], [9.984, 2.844, 8.716], [7.756, 2.603, 10.367], [3.921, 7.17, 1.043], [10.226, 7.455, 0.816], [3.792, 0.614, 10.446], [0.22, 7.594, 14.417], [9.047, 3.875, 0.5], [12.582, 13.804, 1.261], [12.752, 2.854, 14.038], [8.647, 8.091, 4.452], [3.759, 9.648, 5.025], [7.93, 14.457, 4.793], [7.638, 8.072, 0.538], [8.906, 3.965, 4.757]]}}, "run_times": ["melt and quench on a learned NEP in LAMMPS, and an anneal on PET-MAD-S 1.6, 6 runs (100 atoms): 629 to 913 s each on 4 vCPUs (AMD EPYC, Intel Xeon).", "r²SCAN+rVV10 relaxation in VASP, 6 runs (100 atoms): 681 to 3,187 s each on 16 vCPUs (AMD EPYC, Intel Xeon).", "r²SCAN response to a field in VASP, with no result, 2 runs: 131 to 3,984 s each on 16 vCPUs (AMD EPYC, Intel Xeon).", "r²SCAN+rVV10 elastic constants in VASP, 6 runs (100 atoms): 901 to 1,579 s each on 16 vCPUs (AMD EPYC, Intel Xeon).", "HSE06 levels in VASP, 4 runs (100 atoms): 192 to 263 s each on 16 vCPUs (AMD EPYC, Intel Xeon).", "r²SCAN optical spectrum in VASP, 4 runs (100 atoms): 453 to 803 s each on 16 vCPUs (AMD EPYC, Intel Xeon).", "r²SCAN response to a field in VASP, 2 runs (100 atoms): 2,876 to 6,199 s each on 16 vCPUs (AMD EPYC).", "r²SCAN+rVV10 force constants in VASP, 2 runs (100 atoms): 690 to 1,018 s each on 16 vCPUs (AMD EPYC, Intel Xeon)."]}